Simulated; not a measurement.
{"formula": "V2O3F2", "space_group": "P-1", "property": "electric field gradients and quadrupole couplings", "method": {"name": "r²SCAN+U (U = 1 eV on V)", "program": "dft", "known_error": "In our tests on 74 crystals, none a known magnet or with a U, 83 quadrupole couplings lay typically 10% from the measured ones, but small ones can be far off, and in four salts with nearly degenerate d orbitals Fe's Mössbauer splittings were mostly 1.6 to 3 times too large."}, "notes": ["The gradients are for atoms at rest. Vzz is the tensor's principal value of largest size. A coupling is the size of eQVzz/h, for the isotope's tabulated quadrupole moment Q (Stone, IAEA, INDC(NDS)-0833, 2021). A site's number counts its element's sites in the structure's order.", "The gradients are those of the magnetic state, whose order, uneven filling of the orbitals or slight distortion can give a site a gradient or an asymmetry that the structure's symmetry forbids. Where it makes a site's atoms differ, the largest is given. An NQR line leaves out the hyperfine field of that order, which would split it.", "The remaining notes are on the crystal's structure and ground state.", "r²SCAN+U can choose the wrong magnetic order, or give one to a crystal that really has none.", "A U can give moments to a compound with one d electron that really has none, as it does the metal SrVO₃, and VO₂, whose ions really pair."], "caution": "The crystal's structure or ground state is in some doubt; see the notes after the results.", "structure": {"cell": {"a": 4.717, "b": 5.377, "c": 6.569, "alpha": 103.1, "beta": 111.49, "gamma": 90.98}, "sites": [["V", "2i", 0.0954, 0.2179, 0.1808], ["V", "2i", 0.3432, 0.3136, 0.7814], ["O", "2i", 0.0304, 0.4656, 0.7068], ["O", "2i", 0.2106, 0.8669, 0.0773], ["O", "2i", 0.3732, 0.3784, 0.0944], ["F", "2i", 0.1722, 0.9639, 0.7035], ["F", "2i", 0.3885, 0.2403, 0.4878]], "relaxed_in": "r²SCAN+U (U = 1 eV on V)", "starting_structure": "a calculated one from the Materials Project"}, "values": {"sites": {"V1": {"Vzz_1e21_V_per_m2": 5.12, "asymmetry": 0.4, "Vzz_axis": "at 21° to its shortest bond (to O)", "isotope": "51V", "quadrupole_coupling_size_MHz": 6.44, "highest_NQR_line_MHz": 1.36}, "V2": {"Vzz_1e21_V_per_m2": 7.63, "asymmetry": 0.42, "Vzz_axis": "towards a neighbouring O", "isotope": "51V", "quadrupole_coupling_size_MHz": 9.6, "highest_NQR_line_MHz": 2.02}, "O1": {"Vzz_1e21_V_per_m2": 1.54, "asymmetry": 0.34, "isotope": "17O", "quadrupole_coupling_size_MHz": 0.951, "highest_NQR_line_MHz": 0.279}, "O2": {"Vzz_1e21_V_per_m2": -3.56, "asymmetry": 0.78, "isotope": "17O", "quadrupole_coupling_size_MHz": 2.2, "highest_NQR_line_MHz": 0.605}, "O3": {"Vzz_1e21_V_per_m2": -4.21, "asymmetry": 0.59, "isotope": "17O", "quadrupole_coupling_size_MHz": 2.61, "highest_NQR_line_MHz": 0.738}, "F1": {"Vzz_1e21_V_per_m2": 10.1, "asymmetry": 0.35}, "F2": {"Vzz_1e21_V_per_m2": 9.26, "asymmetry": 0.37}}}, "ground_state": {"method": "r²SCAN+U", "program": "dft", "energy_above_hull_meV_per_atom": 45, "magnetic_order": "ferromagnetic"}, "notes_on_the_results": {"notes": ["By Löwdin's projections, V1's d orbitals hold 3.11 electrons, and dxy + dx²−y² − (dxz + dyz)/2 − dz² is +0.46, with z along the axis of Vzz; V2's d orbitals hold 3.14 electrons, and dxy + dx²−y² − (dxz + dyz)/2 − dz² is +0.42, with z along the axis of Vzz. These counts move charge from anions to cations, so they compare only between sites with like neighbours, and to about 0.03 electron. A positive imbalance makes Vzz more positive, but uneven p orbitals, which aren't counted, often outweigh it.", "The remaining notes are on the crystal's structure and ground state.", "The electrons with a U may settle in several states, and this is the lowest that a search found in this cell."]}, "run_times": {"this_property": ["r²SCAN+U single point with electric field gradients (14 atoms, 288 k-points, spin-polarised): 39 s on 16 vCPUs (AMD EPYC).", "r²SCAN+U single point (14 atoms, 288 k-points, spin-polarised): 49 s on 16 vCPUs (AMD EPYC).", "Together these used 23 vCPU-minutes."]}}